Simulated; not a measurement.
{"formula": "Mn2PdPt9", "space_group": "P4/mmm", "property": "Bader charges", "method": {"name": "r²SCAN, with Bader's analysis of the density", "program": "our DFT code", "known_error": "In our tests on over 100 crystals, our DFT code's and VASP's mean charges of an element differed by 0.01 e in the median, and by about 0.3 e at most, in perchlorates, where our DFT code's match a calculation with all the electrons."}, "notes": ["Sites are numbered by element in the order of the structure's list, and are given only where an element's atoms differ by 0.05 e or more.", "A Bader charge is not an oxidation state: in a salt it's usually smaller, and in an alloy it also counts how the atoms share the space.", "Our own script averages the atoms' charges, and gives any maximum of the density on a bond between two like atoms of a non-metal or metalloid to those atoms.", "Electrons between the atoms, as in an electride, count as an atom's unless the density has a maximum there.", "The values leave out spin–orbit coupling.", "The remaining notes are on the crystal's structure and ground state.", "r²SCAN can give a metal moments that are too large, or that the real one lacks, and can choose the wrong order."], "values": {"mean_charges_e": {"Mn": 1.14, "Pd": 0.17, "Pt": -0.27}, "charges_of_unlike_sites_e": {"Pt1": -0.11, "Pt2": -0.36, "Pt3": -0.34, "Pt4": -0.23}, "mean_basin_volumes_Å3": {"Mn": 9.5, "Pd": 13.6, "Pt": 16.4}}, "structure": {"cell": {"a": 3.918, "c": 11.751}, "sites": [["Mn", "2g", 0, 0, 0.3328], ["Pd", "1a", 0, 0, 0], ["Pt", "1c", 0.5, 0.5, 0], ["Pt", "2e", 0, 0.5, 0.5], ["Pt", "2h", 0.5, 0.5, 0.3352], ["Pt", "4i", 0, 0.5, 0.1698]], "relaxed_in": "r²SCAN", "starting_structure": "a calculated one from the Alexandria database"}, "ground_state": {"method": "r²SCAN", "program": "our DFT code", "energy_above_hull_meV_per_atom": 0, "magnetic_order": "antiferromagnetic"}, "run_times": {"this_property": ["Our DFT code, r²SCAN single point with Bader charges (12 atoms, 486 k-points, spin-polarised): 96 s on 16 vCPUs (Intel Xeon)."]}}